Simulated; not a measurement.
{"material": "ZrO2 with Y on 3.12% of the cation sites and Cl on 1.56% of the anion sites, stress-free", "series": ["ZrO2 with 1 Y on cation sites and 1 X on anion sites, in a cell of 32 formula units, stress-free: the element X changes", "Fluorite oxides with 1 Y on cation sites and 1 Cl on anion sites, in a cell of 32 formula units, stress-free: the host changes", "ZrO2 with 1 X on cation sites and 1 Cl on anion sites, in a cell of 32 formula units, stress-free: the element X changes", "ZrO2 with n Y on cation sites and n Cl on anion sites, in a cell of 32 formula units, stress-free: the number n changes"], "method": "Plane-wave PAW DFT in our DFT code, with static nuclei, in a neutral periodic cell of 32 formula units, Zr31YO63Cl. Structures were searched with the learned potential PET-MAD, which also proposed the steps, and relaxed on r²SCAN+rVV10's forces at the k-point (¼, ¼, ¼). Values in r²SCAN, PBEsol and LDA are each relaxed again in that functional, on its own lattice, and HSE06's are single points on the r²SCAN+rVV10 structures. Energies, gaps and charges are taken on four k-points that include Γ, after a search for lower electronic states, which also tries spin in the main method, and in the others if the gap is narrow. A gap is between the last filled and the first empty level there, a defect's included. The smooth cutoff is centred at 570 eV, or 510 eV in HSE06. The cell's edges are free and its angles held. The polar phase's long axis is a, its polar and spacer layers alternate along b, and its polar axis is c. Space groups are those of the pure oxides. The starting state was tested for a plateau by relaxing its atoms further, towards 0.001 eV/Å, and then its cell if they moved, and any fall of over 0.5 meV per formula unit was kept. The reversed states and any minimum on a route weren't tested so. The cations are in one fixed quasi-random arrangement. Coordinations are Hoppe's effective ones, with their weighted bond lengths. The dopants' and vacancies' sites aren't searched again in the reversed state, so it can differ in energy. Uniform reversal is a climbing elastic band on which the rows of anions along c are held in step, as is the ions' net shift along a and b. The atoms are otherwise free. A barrier is its top over the starting state. That top wasn't tested for a second unstable direction, so a lower way may lie beside it. The polarisation is half the charge that a reversal moves along c, by Berry phases. Those phases, and the images' and the reversed state's energies, are at (¼, ¼, ¼). The steepest slope is the field along c at which the band's own path would run downhill throughout. Nothing is relaxed in a field, so it only estimates the intrinsic coercive field. Real films switch by nuclei and moving walls, at lower fields. The free path holds no atoms, and its barrier depends on the cell's size. It was searched with PET-MAD, on which its way between the saddles rests. The other methods have only the saddle that is highest in the main one.", "known_errors": ["The checks against measurements give mean differences, for r²SCAN+rVV10 unless another method is named. Our marks were set beforehand. A value's is in brackets, and changes between compositions or stresses have to be within 50% of their size, with 80% going the right way.", "The polarisation by the tetragonal route, against spontaneous ones inferred from Y-doped HfO2 films: 12% off on 3 values (mark 20%). This met our marks.", "That polarisation, against √3 times the remanent one of (111) HfO2 films with Ce, Y or Zr: 2.1 times as large on 5 values (mark 20%); the changes are 46% off; 2 of 2 go the right way. This missed our marks. A remanent value counts only the part of a film that is polar and switches.", "The steepest slope of a uniform reversal's energy against its polarisation, on the route where it's least, against the coercive fields along c of (111) HfO2 films with Ce, Y or Zr: 7.7 times as large on 5 values (mark 50%). This missed our marks. Films switch by nuclei and moving walls.", "Barriers have no measured values. Other dopants weren't checked, nor the effects of vacancies or strain.", "VASP's r²SCAN+rVV10 differs by 4% on 22 barriers (of 74 meV per formula unit on average).", "In undoped crystals, on 24 barriers (of 106 meV per formula unit on average), the differences from the RPA are 5% for r²SCAN+rVV10, 7% for r²SCAN, 5% for PBEsol, 9% for LDA and 12% for HSE06.", "The free path is searched twice, the second time harder, and the lower sound one is kept. ", "Our DFT code warns that the Berry phases' mesh is coarse, but 2×2×4 k-points changed 15 polarisations by 0.3% at most.", "Another quasi-random arrangement of the dopants changed 48 uniform barriers by 11% on average, and 37 meV per formula unit at most."], "doubts": ["Some of these results are doubtful; see the notes after them."], "starting_state": {"r²SCAN+rVV10": {"a_b_c_A": [5.294, 5.087, 5.102], "volume_per_cation_site_A3": 34.35, "by_element": {"Y": {"coordination": 6.9, "bond_A": 2.29, "bader_charge_e": 2.26}, "Zr": {"coordination": 6.7, "bond_A": 2.149, "bader_charge_e": 2.68}, "O": {"coordination": 3.4, "bond_A": 2.15, "bader_charge_e": -1.35}, "Cl": {"coordination": 3.1, "bond_A": 2.484, "bader_charge_e": -0.69}}, "mean_anion_shifts_from_fluorite_A": {"tetragonal_along_a": 0.361, "polar_along_c": 0.295, "antipolar_along_c": 0.294}}, "gap_eV": {"r²SCAN+rVV10": 4.25, "HSE06": 5.36}}, "uniform_reversal": {"by the tetragonal structure": {"motion": "The threefold oxygens go back through their fluorite sites, and the same layers end polar.", "barrier_meV_per_formula_unit": {"r²SCAN+rVV10": 50.2, "r²SCAN": 49.1, "PBEsol": 47.5, "LDA": 45.2, "HSE06": 47.2}, "polarisation_uC_per_cm2": {"r²SCAN+rVV10": 52.6, "r²SCAN": 50.5, "PBEsol": 53.2, "LDA": 55.3}, "steepest_slope_as_a_field_there_and_back_MV_per_cm": {"r²SCAN+rVV10": [11.5, 10.8], "r²SCAN": [10.6, 9.8], "PBEsol": [11.6, 11.0], "LDA": [11.2, 10.6]}, "reversed_state's_energy_meV_per_formula_unit": {"r²SCAN+rVV10": 5.9, "r²SCAN": 5.7, "PBEsol": 5.4, "LDA": 5.6}, "r²SCAN+rVV10": {"band": "It began as a straight one by the undistorted tetragonal structure, since a band by way of the relaxed tetragonal minimum was higher.", "anions'_mean_travel_against_the_cations_A": 0.588, "effective_charge_of_an_anion_over_that_travel_e": -1.92, "images": {"charge_switched_uC_per_cm2": [0.0, 7.3, 14.5, 22.8, 33.6, 44.8, 50.8, 61.2, 72.9, 82.8, 90.7, 97.8, 105.1], "energy_meV_per_formula_unit": [0.0, 7.2, 23.7, 41.5, 49.4, 47.4, 48.4, 47.1, 50.1, 43.8, 28.3, 12.9, 5.9], "largest_force_left_eV_per_A": 0.04}}, "top": {"r²SCAN+rVV10": {"a_b_c_A": [5.266, 5.12, 5.117], "volume_per_cation_site_A3": 34.49, "by_element": {"Y": {"coordination": 7.2, "bond_A": 2.29, "bader_charge_e": 2.26}, "Zr": {"coordination": 6.3, "bond_A": 2.14, "bader_charge_e": 2.69}, "O": {"coordination": 3.2, "bond_A": 2.143, "bader_charge_e": -1.35}, "Cl": {"coordination": 3.4, "bond_A": 2.501, "bader_charge_e": -0.69}}, "mean_anion_shifts_from_fluorite_A": {"tetragonal_along_a": 0.302, "polar_along_c": -0.108, "antipolar_along_c": -0.091}}, "gap_eV": {"r²SCAN+rVV10": 4.46, "HSE06": 5.57}}}, "with the layers changing roles": {"motion": "The spacer layers turn polar as the polar ones turn into spacers. Halfway is the Pbcn structure, or the tetragonal one where the antipolar shift vanishes.", "barrier_meV_per_formula_unit": {"r²SCAN+rVV10": 98.4, "r²SCAN": 68.8, "PBEsol": 96.6, "HSE06": 50.4}, "HSE06_along_the_band": {"about": "The r²SCAN+rVV10 top is image 6, where the start is 0. HSE06 was run on each inner image whose r²SCAN+rVV10 energy over the start is positive and exceeds 80% of HSE06's at that top, and its highest counts as its top. Its own path wasn't relaxed.", "energy_by_image_meV_per_formula_unit": {"2": 26.7, "3": 46.3, "4": 50.4, "5": 40.4, "6": 33.8, "7": 37.4, "8": 46.8, "9": 49.5, "10": 40.7, "11": 27.0}}, "another_way": "In r²SCAN+rVV10 this band keeps an antipolar shift halfway, as the Pbcn structure does. A second band to the same state, begun by the tetragonal structure, has a barrier of 53.2 meV per formula unit. So this route's other values aren't for the lowest way to that state.", "polarisation_uC_per_cm2": {"r²SCAN+rVV10": 49.6, "r²SCAN": 47.4, "PBEsol": 50.4, "LDA": 52.5}, "steepest_slope_as_a_field_there_and_back_MV_per_cm": {"r²SCAN+rVV10": [13.8, 11.1], "r²SCAN": [11.0, 8.0], "PBEsol": [13.4, 11.4]}, "reversed_state's_energy_meV_per_formula_unit": {"r²SCAN+rVV10": 29.4, "r²SCAN": 25.8, "PBEsol": 26.2, "LDA": 29.5}, "no_field": "In LDA the band takes another way, or is too irregular for one.", "antipolar_shift_near_halfway_A": {"r²SCAN+rVV10": 0.35, "r²SCAN": 0.36, "PBEsol": 0.32, "LDA": 0.02}, "r²SCAN+rVV10": {"anions'_mean_travel_against_the_cations_A": 0.55, "effective_charge_of_an_anion_over_that_travel_e": -1.93, "images": {"charge_switched_uC_per_cm2": [0.0, 10.2, 22.4, 34.0, 43.8, 52.8, 53.2, 54.1, 60.2, 67.5, 77.3, 88.8, 99.2], "energy_meV_per_formula_unit": [0.0, 12.0, 43.2, 75.9, 94.5, 98.3, 98.6, 98.4, 96.5, 85.6, 63.5, 39.5, 29.4], "largest_force_left_eV_per_A": 0.04}}, "top": {"r²SCAN+rVV10": {"a_b_c_A": [5.673, 5.033, 5.219], "volume_per_cation_site_A3": 37.25, "by_element": {"Y": {"coordination": 5.9, "bond_A": 2.247, "bader_charge_e": 2.27}, "Zr": {"coordination": 5.7, "bond_A": 2.096, "bader_charge_e": 2.69}, "O": {"coordination": 2.9, "bond_A": 2.098, "bader_charge_e": -1.35}, "Cl": {"coordination": 3.4, "bond_A": 2.553, "bader_charge_e": -0.71}}, "mean_anion_shifts_from_fluorite_A": {"tetragonal_along_a": 0.542, "polar_along_c": 0.002, "antipolar_along_c": 0.35}}, "gap_eV": {"r²SCAN+rVV10": 4.73, "HSE06": 5.85}}}, "across the cation planes": {"motion": "The threefold oxygens go on through a plane of cations, by the Pbcm structure. That moves charge the opposite way to the other two routes.", "barrier_meV_per_formula_unit": {"r²SCAN+rVV10": 123.3, "r²SCAN": 134.8, "PBEsol": 128.1, "LDA": 125.6, "HSE06": 154.7}, "polarisation_uC_per_cm2": {"r²SCAN+rVV10": 64.4, "r²SCAN": 65.8, "PBEsol": 64.3, "LDA": 64.1}, "steepest_slope_as_a_field_there_and_back_MV_per_cm": {"r²SCAN+rVV10": [13.3, 12.8], "r²SCAN": [14.2, 13.6], "PBEsol": [14.0, 13.5], "LDA": [14.0, 13.8]}, "reversed_state's_energy_meV_per_formula_unit": {"r²SCAN+rVV10": 5.2, "r²SCAN": 5.5, "PBEsol": 5.0, "LDA": 4.6}, "r²SCAN+rVV10": {"anions'_mean_travel_against_the_cations_A": 0.683, "effective_charge_of_an_anion_over_that_travel_e": -2.02, "images": {"charge_switched_uC_per_cm2": [0.0, 8.5, 19.3, 33.0, 48.3, 64.6, 80.0, 94.9, 108.7, 120.0, 128.8], "energy_meV_per_formula_unit": [0.0, 7.9, 33.1, 72.0, 108.2, 123.0, 110.0, 76.6, 38.9, 13.2, 5.2], "largest_force_left_eV_per_A": 0.04}}, "top": {"r²SCAN+rVV10": {"a_b_c_A": [5.322, 5.033, 5.015], "volume_per_cation_site_A3": 33.58, "by_element": {"Y": {"coordination": 6.6, "bond_A": 2.275, "bader_charge_e": 2.23}, "Zr": {"coordination": 6.0, "bond_A": 2.128, "bader_charge_e": 2.67}, "O": {"coordination": 3.0, "bond_A": 2.118, "bader_charge_e": -1.34}, "Cl": {"coordination": 3.5, "bond_A": 2.548, "bader_charge_e": -0.71}}, "mean_anion_shifts_from_fluorite_A": {"tetragonal_along_a": 0.372, "polar_along_c": 0.626, "antipolar_along_c": 0.627}}, "gap_eV": {"r²SCAN+rVV10": 4.34, "HSE06": 5.36}}}}, "easiest_uniform_route": {"r²SCAN+rVV10": "by the tetragonal structure", "HSE06": "by the tetragonal structure", "note": "r²SCAN+rVV10 counts the second band with the layers changing roles. The other methods have only the first bands."}, "lowest_free_path_found": {"search": "PET-MAD relaxed 14 paths, towards 3 reversed states. The one that was kept, by its r²SCAN+rVV10 top, began as the route by the tetragonal structure, taken as a moving front. It has 3 high summits in PET-MAD, of which r²SCAN+rVV10 refined 1. No path began from the second, lower band with the layers changing roles, which might have led to a lower one.", "barrier_meV_per_formula_unit": {"r²SCAN+rVV10": 42.0, "r²SCAN": 40.6, "PBEsol": 38.8, "LDA": 32.4, "HSE06": 40.0}, "r²SCAN+rVV10": {"barrier_eV_per_cell": 1.34, "barrier_over_the_lowest_uniform_one": 0.84, "rows_of_oxygen_at_the_top": {"under a fifth of the way": 0, "on their way": 8, "over four fifths of the way": 0}}, "top": {"r²SCAN+rVV10": {"a_b_c_A": [5.253, 5.12, 5.117], "volume_per_cation_site_A3": 34.41, "by_element": {"Y": {"coordination": 7.7, "bond_A": 2.317, "bader_charge_e": 2.27}, "Zr": {"coordination": 6.3, "bond_A": 2.143, "bader_charge_e": 2.69}, "O": {"coordination": 3.2, "bond_A": 2.146, "bader_charge_e": -1.35}, "Cl": {"coordination": 3.3, "bond_A": 2.522, "bader_charge_e": -0.7}}, "mean_anion_shifts_from_fluorite_A": {"tetragonal_along_a": 0.289, "polar_along_c": 0.032, "antipolar_along_c": 0.004}}, "gap_eV": {"r²SCAN+rVV10": 4.41, "HSE06": 5.52}}}, "changes": {"from": "ZrO2, stress-free", "the barrier to uniform reversal by the tetragonal structure, in meV per formula unit": {"r²SCAN+rVV10": 8.0, "r²SCAN": 8.3, "PBEsol": 6.0, "LDA": 6.2, "HSE06": 6.1, "methods_agree_on_the_sign": "yes"}, "the barrier to uniform reversal with the layers changing roles, in meV per formula unit": {"r²SCAN+rVV10": -10.7, "r²SCAN": -10.4, "PBEsol": -11.4, "HSE06": -9.1, "methods_agree_on_the_sign": "yes among these, but there is no value in LDA", "note": "The other case's record lists a doubt on this."}, "the barrier to uniform reversal across the cation planes, in meV per formula unit": {"r²SCAN+rVV10": -5.8, "r²SCAN": -7.6, "PBEsol": -6.7, "LDA": -5.1, "HSE06": -9.1, "methods_agree_on_the_sign": "yes"}, "the barrier on the lowest free path found, in meV per formula unit": {"r²SCAN+rVV10": -0.2, "r²SCAN": -0.2, "PBEsol": -2.8, "LDA": -5.9, "HSE06": -0.9, "methods_agree_on_the_sign": "too close to tell", "note": "The two paths differ in kind, as only one has its rows in step at its top."}, "the polarisation that reverses by the tetragonal structure, in μC/cm²": {"r²SCAN+rVV10": -1.1, "r²SCAN": -1.2, "PBEsol": -1.3, "LDA": -1.1, "methods_agree_on_the_sign": "yes"}, "the polarisation that reverses across the cation planes, in μC/cm²": {"r²SCAN+rVV10": -2.1, "r²SCAN": -2.0, "PBEsol": -1.9, "LDA": -2.0, "methods_agree_on_the_sign": "yes"}}, "r²SCAN+rVV10_structure_at_the_top_by_the_tetragonal_structure": {"cell_A": [[10.532, 0.0, 0.0], [0.0, 10.241, 0.0], [0.0, 0.0, 10.234]], "fractional_positions": {"Y": "0.9977 0.9968 0.0228", "Zr": "0.9694 0.0421 0.5141; 0.0012 0.2558 0.2693; 0.0147 0.2473 0.7813; 0.9917 0.4985 0.0359; 0.9946 0.5101 0.5307; 0.0118 0.7539 0.2824; 0.0007 0.7249 0.8034; 0.2553 0.9948 0.2690; 0.2583 0.0054 0.7791; 0.2487 0.2431 0.0268; 0.2424 0.2465 0.5221; 0.2577 0.4953 0.2726; 0.2598 0.4997 0.7756; 0.2472 0.7446 0.0307; 0.2595 0.7367 0.5172; 0.4988 0.9992 0.0228; 0.4883 0.0036 0.5250; 0.5071 0.2470 0.2694; 0.5046 0.2450 0.7783; 0.5002 0.5019 0.0255; 0.4969 0.4979 0.5197; 0.5126 0.7468 0.2734; 0.5022 0.7460 0.7757; 0.7563 0.0018 0.2713; 0.7494 0.0048 0.7780; 0.7506 0.2463 0.0259; 0.7327 0.2554 0.5314; 0.7630 0.5115 0.2825; 0.7521 0.5021 0.7756; 0.7461 0.7527 0.0233; 0.7409 0.7537 0.5309", "O": "0.1517 0.1207 0.1504; 0.0940 0.1279 0.3939; 0.1394 0.1209 0.6445; 0.1161 0.1171 0.8925; 0.0967 0.3631 0.1320; 0.1607 0.3654 0.3825; 0.0836 0.3667 0.6336; 0.1671 0.3569 0.8799; 0.1519 0.6137 0.1516; 0.1066 0.6207 0.4035; 0.1509 0.6186 0.6538; 0.1071 0.6034 0.9085; 0.1048 0.8584 0.1420; 0.1712 0.8567 0.3800; 0.1546 0.8553 0.8845; 0.4003 0.1264 0.1478; 0.3438 0.1191 0.4014; 0.3906 0.1294 0.6516; 0.3598 0.1322 0.8992; 0.3465 0.3809 0.1338; 0.4090 0.3742 0.3855; 0.3370 0.3845 0.6303; 0.4143 0.3890 0.8814; 0.4024 0.6279 0.1496; 0.3595 0.6175 0.3975; 0.4006 0.6271 0.6468; 0.3540 0.6325 0.8983; 0.3500 0.8818 0.1317; 0.4130 0.8739 0.3866; 0.3333 0.8841 0.6319; 0.4045 0.8888 0.8799; 0.6482 0.1169 0.1460; 0.5952 0.1220 0.3994; 0.6374 0.1200 0.6503; 0.6054 0.1209 0.8999; 0.5934 0.3595 0.1283; 0.6572 0.3728 0.3843; 0.5860 0.3643 0.6358; 0.6620 0.3631 0.8817; 0.6532 0.6181 0.1483; 0.6066 0.6216 0.4008; 0.6467 0.6217 0.6519; 0.6035 0.6213 0.8992; 0.5955 0.8635 0.1328; 0.6631 0.8650 0.3804; 0.5811 0.8616 0.6310; 0.6485 0.8693 0.8863; 0.8927 0.1382 0.1493; 0.8408 0.1450 0.3954; 0.8841 0.1600 0.6460; 0.8552 0.1275 0.8928; 0.8424 0.3869 0.1385; 0.9151 0.3992 0.3797; 0.8291 0.4064 0.6214; 0.9117 0.3799 0.8876; 0.9035 0.6318 0.1541; 0.8553 0.6444 0.4026; 0.8960 0.6431 0.6541; 0.8538 0.6195 0.9068; 0.8412 0.8801 0.1381; 0.9171 0.9042 0.3757; 0.8216 0.9135 0.6177; 0.8908 0.8668 0.8807", "Cl": "0.0743 0.8635 0.6250"}}, "notes_on_the_results": {"doubts": ["In LDA the band with the layers changing roles settled on another way than in r²SCAN+rVV10, so its top (50.3 meV per formula unit) isn't counted as this route's barrier.", "In r²SCAN+rVV10 the band with the layers changing roles turns sharply at its highest image, which thus wasn't climbing when the band ended. So that barrier is only that image's height, and may be no saddle's."]}, "run_times": ["tighter r²SCAN+rVV10 relaxations of the phases in our DFT code, 4 runs (96 atoms): 53 to 76 s each on 8 vCPUs (AMD EPYC 9755).", "one route's r²SCAN+rVV10 relaxations and elastic bands in our DFT code, with starts and steps from PET-MAD, 5 runs (96 atoms): 565 to 1,431 s each on 8 vCPUs (AMD EPYC 9755).", "a search for paths with PET-MAD, and its r²SCAN+rVV10 saddles in our DFT code, 2 runs (96 atoms): 1,271 to 1,296 s each on 16 vCPUs (Intel Xeon 6975P-C, Intel Xeon Platinum 8488C).", "r²SCAN+rVV10 single points in our DFT code, with a search for lower electronic states and Bader charges (96 atoms): 1,921 s on 8 vCPUs (AMD EPYC 9755).", "the phases, bands and saddle relaxed again in r²SCAN, in our DFT code, with steps from PET-MAD (96 atoms): 1,944 s on 8 vCPUs (AMD EPYC 9755).", "tighter r²SCAN relaxations of the phases in our DFT code (96 atoms): 240 s on 8 vCPUs (AMD EPYC 9755).", "r²SCAN single points in our DFT code, with a search for lower electronic states (96 atoms): 693 s on 8 vCPUs (AMD EPYC 9755).", "the phases, bands and saddle relaxed again in PBEsol, in our DFT code, with steps from PET-MAD (96 atoms): 1,077 s on 8 vCPUs (AMD EPYC 9755).", "tighter PBEsol relaxations of the phases in our DFT code (96 atoms): 166 s on 8 vCPUs (AMD EPYC 9755).", "PBEsol single points in our DFT code, with a search for lower electronic states (96 atoms): 169 s on 8 vCPUs (AMD EPYC 9755).", "the phases, bands and saddle relaxed again in LDA, in our DFT code, with steps from PET-MAD (96 atoms): 2,137 s on 8 vCPUs (AMD EPYC 9755).", "tighter LDA relaxations of the phases in our DFT code (96 atoms): 168 s on 8 vCPUs (AMD EPYC 9755).", "LDA single points in our DFT code, with a search for lower electronic states (96 atoms): 138 s on 8 vCPUs (AMD EPYC 9755).", "HSE06 single points in our DFT code, with a search for lower electronic states, 2 runs (96 atoms): 60 to 73 s each on one H100.", "r²SCAN+rVV10 single points in our DFT code, with a search for lower electronic states and Berry phases (96 atoms): 1,916 s on 8 vCPUs (AMD EPYC 9755).", "r²SCAN single points in our DFT code, with a search for lower electronic states and Berry phases (96 atoms): 2,262 s on 8 vCPUs (AMD EPYC 9755).", "PBEsol single points in our DFT code, with a search for lower electronic states and Berry phases (96 atoms): 490 s on 8 vCPUs (AMD EPYC 9755).", "LDA single points in our DFT code, with a search for lower electronic states and Berry phases (96 atoms): 584 s on 8 vCPUs (AMD EPYC 9755).", "r²SCAN+rVV10 single points in our DFT code, with a search for lower electronic states (96 atoms): 154 s on 8 vCPUs (AMD EPYC 9755)."]}